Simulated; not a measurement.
{"formula": "BiNiCrO5", "space_group": "P-1", "property": "band gap", "method": {"name": "HSE06, without phonons or spin–orbit coupling, but for the values that name the coupling", "program": "dft", "known_error": "In our tests on 44 magnetic insulators of 3d metals, HSE06 missed the measured gap, mostly an edge of absorption, by 0.7 eV on average, and was usually too wide."}, "notes": ["The least direct gap is taken within one spin.", "HSE06's band edges were sought on its k-mesh, at points where the ground state's bands lie at or near their edges, and where its own levels pointed to a narrower gap. So a place that symmetry doesn't fix is usually taken from those bands, and is only rough.", "HSE06 can hold up moments and open a false gap in a compound that is really a metal, as many with one d electron or a mixed valence are.", "That is with the moments along c, and is only an estimate, since a magnet's band edges may be other states in the two methods.", "Coordinates of k are in the reciprocal axes of the conventional cell.", "The remaining notes are on the crystal's structure and ground state.", "r²SCAN+U can choose the wrong magnetic order, or give one to a crystal that really has none."], "values": {"band_gap_eV": 1.99, "gap_type": "indirect", "valence_top_at": "near k = (0.23, −0.54, 0.17)", "conduction_bottom_at": "near k = (0.5, −0.27, 0.04)", "least_direct_gap_eV": 2.08, "least_direct_gap_at": "zone-boundary point k = (0.5, −0.5, 0)", "band_gap_with_spin_orbit_eV": 1.98, "sizes_of_the_largest_moments_within_atomic_spheres_μB": {"Ni": 1.71, "Cr": 0.76}}, "structure": {"cell": {"a": 5.22, "b": 6.76, "c": 6.804, "alpha": 111.32, "beta": 106.32, "gamma": 96.34}, "sites": [["Bi", "2i", 0.1029, 0.2636, 0.0321], ["Ni", "2i", 0.3312, 0.8593, 0.7372], ["Cr", "2i", 0.34, 0.3119, 0.6095], ["O", "2i", 0.0809, 0.2773, 0.3748], ["O", "2i", 0.2369, 0.1412, 0.7229], ["O", "2i", 0.2692, 0.9961, 0.0524], ["O", "2i", 0.3676, 0.735, 0.4283], ["O", "2i", 0.4136, 0.5835, 0.7948]], "relaxed_in": "r²SCAN+U (U = 2.4 eV on Ni and 1 eV on Cr)", "starting_structure": "a calculated one from the Open Quantum Materials Database"}, "ground_state": {"method": "r²SCAN+U", "program": "dft", "energy_above_hull_meV_per_atom": 50, "band_gap_eV": 0.44, "band_gap_with_spin_orbit_eV": 0.43, "magnetic_order": "ferrimagnetic"}, "notes_on_the_results": {"notes": ["Both edges belong to the minority spin.", "The gap with spin–orbit coupling is HSE06's, less the 0.01 eV that the coupling takes from the gap in r²SCAN+U on this structure.", "The coupling changes the ground state's gap by at most a third, and on average narrows its direct gaps by under a third of the least one, so the bands are taken not to be inverted by it."]}, "run_times": {"this_property": ["HSE06 single point with band energies (16 atoms, 36 k-points, bands at 8 k-points, spin-polarised): 47 s on 16 vCPUs (AMD EPYC)."]}}